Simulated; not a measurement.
{"formula": "SrIn3", "space_group": "Pmmn", "property": "electric field gradients and quadrupole couplings", "method": {"name": "r²SCAN", "program": "dft", "known_error": "In our tests on 74 crystals, 83 quadrupole couplings of various elements lay typically 10% from the measured ones, and within 25% four times in five, though small ones can be far off."}, "notes": ["The gradients are for atoms at rest. Vzz is the tensor's principal value of largest size. A coupling is the size of eQVzz/h, for the isotope's tabulated quadrupole moment Q (Stone, IAEA, INDC(NDS)-0833, 2021). A site's number counts its element's sites in the structure's order.", "Spin–orbit coupling is left out, which can move the gradients at and beside In. In our tests it moved some heavy elements' by next to nothing, and Bi's in Bi₂Se₃ by over half."], "caution": "Some of these results are doubtful; see the notes after them.", "structure": {"origin_choice": 2, "cell": {"a": 4.841, "b": 6.672, "c": 7.248}, "sites": [["Sr", "2a", 0.25, 0.25, 0.0891], ["In", "2b", 0.25, 0.75, 0.2546], ["In", "4e", 0.25, 0.5177, 0.6368]], "relaxed_in": "r²SCAN", "starting_structure": "a calculated one from the Alexandria database"}, "values": {"sites": {"Sr": {"Vzz_1e21_V_per_m2": -1.72, "asymmetry": 0.05, "isotope": "87Sr", "quadrupole_coupling_size_MHz": 12.7, "highest_NQR_line_MHz": 2.11}, "In1": {"Vzz_1e21_V_per_m2": -2.34, "asymmetry": 0.19, "Vzz_axis": "along c", "isotope": "115In", "quadrupole_coupling_size_MHz": 43.6, "highest_NQR_line_MHz": 7.24}, "In2": {"Vzz_1e21_V_per_m2": 3.53, "asymmetry": 0.5, "Vzz_axis": "towards a neighbouring In", "isotope": "115In", "quadrupole_coupling_size_MHz": 65.8, "highest_NQR_line_MHz": 10.7}}}, "ground_state": {"method": "r²SCAN", "program": "dft", "energy_above_hull_meV_per_atom": 52, "magnetic_order": "none"}, "notes_on_the_results": {"notes": ["By Löwdin's projections, In1's p orbital along the axis of Vzz holds 0.73 electrons, and the two across it 0.67 each on average; In2's p orbital along the axis of Vzz holds 0.61 electrons, and the two across it 0.67 each on average. These counts move charge from anions to cations, so they compare only between sites with like neighbours, and to about 0.03 electron. In our tests an imbalance of under 0.2 electron followed the gradient poorly.", "At Sr, a coarser mesh of k-points may change the gradient by up to a quarter, or by 0.04 × 10²¹ V/m² where it is small.", "The remaining notes are on the crystal's structure and ground state.", "Another structure of this formula, one from Alexandria in space group Cmcm, lies 13 meV per atom below the crystal."]}, "run_times": {"this_property": ["r²SCAN single point with electric field gradients, 2 runs (8 atoms): 7 s (840 k-points) and 21 s (1,728 k-points) on 16 vCPUs.", "r²SCAN single point (8 atoms, 400 k-points): 61 s on 4 vCPUs (Intel Xeon).", "Together these used 12 vCPU-minutes."]}}